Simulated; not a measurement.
{"formula": "Ca10O(PO4)6", "space_group": "P-6", "property": "effective masses", "method": {"name": "r²SCAN without spin–orbit coupling or phonons, as the bare bands' conductivity masses, averaged over each edge's carriers at 300 K", "program": "The DFT code and BoltzTraP2 26.3.1", "known_error": "We have no test on bands as narrow as its holes', whose masses depend strongly on the functional, and whose real carriers often hop as small polarons, while in our tests the electrons' masses of 12 semiconductors were 8% off HSE06's."}, "notes": ["A carrier's mass is the harmonic mean over directions.", "The distance to the next band is the least at one k-point, among the states within 0.1 eV of the edge.", "A density-of-states mass gives the effective density of states at 300 K, and can lie under the conductivity mass where a band isn't parabolic.", "Values are capped at 50 mₑ. A heavier mass is only rough, and the interpolation's noise can make it far too light.", "The remaining notes are on the crystal's structure and ground state.", "The gap in r²SCAN is typically 20 to 30% too narrow, by our tests."], "values": {"electron_mass_mₑ": 1.1, "electron_masses_by_direction_mₑ": {"in the ab plane": 1.2, "along c": 0.98}, "electron_density_of_states_mass_mₑ": 1.0, "effective_density_of_conduction_states_at_300_K_per_cm3": 2.7e+19, "conduction_bottom_at": "Γ", "distance_to_the_next_conduction_band_eV": 1.75, "hole_mass_mₑ": "over 50", "hole_masses_by_direction_mₑ": {"in the ab plane": "over 50", "along c": 19}, "hole_density_of_states_mass_mₑ": 18, "effective_density_of_valence_states_at_300_K_per_cm3": 1.8e+21, "valence_top_at": "K", "distance_to_the_next_valence_band_eV": 0.1}, "structure": {"cell": {"a": 9.463, "c": 6.844}, "sites": [["Ca", "2g", 0, 0, 0.2443], ["Ca", "2h", "1/3", "2/3", 0.247], ["Ca", "3j", 0.4413, 0.103, 0], ["Ca", "3k", 0.3953, 0.3407, 0.5], ["P", "3j", 0.0794, 0.7143, 0], ["P", "3k", 0.0226, 0.3029, 0.5], ["O", "1e", "2/3", "1/3", 0], ["O", "3j", 0.0099, 0.83, 0], ["O", "3j", 0.1918, 0.4595, 0], ["O", "3k", 0.0906, 0.8836, 0.5], ["O", "3k", 0.1459, 0.4875, 0.5], ["O", "6l", 0.0242, 0.6049, 0.1831], ["O", "6l", 0.3405, 0.0911, 0.3213]], "relaxed_in": "r²SCAN", "starting_structure": "a calculated one from the Materials Project"}, "ground_state": {"method": "r²SCAN", "program": "dft", "energy_above_hull_meV_per_atom": 3, "magnetic_order": "none"}, "notes_on_the_results": {"notes": ["The valence band comes within 0.02 eV of its top at Γ too.", "Holes, whose edge lies at K: 850 mₑ in the ab plane and 19.0 along c, with a harmonic mean of 55. Their band comes within 0.02 eV of that edge at Γ, where the gap counts as direct. Their density-of-states mass, with all bands and valleys, is 17.6 mₑ. At the edge's own wavevector, the next band lies 0.22 eV lower. Among the states within 0.1 eV of the edge, that vertical distance falls to about 0.10 eV."]}, "run_times": {"this_property": ["r²SCAN single point with band energies, 5 runs (41 atoms, 36 k-points): from 24 s (bands at 20 k-points) to 2.0 min (bands at 320 k-points) on 16 vCPUs (AMD EPYC), summing to 6.0 min.", "r²SCAN single point with band energies (41 atoms, 36 k-points, bands at 1 k-point): 34 s on 4 vCPUs (AMD EPYC).", "BoltzTraP2, band interpolation and Boltzmann transport (41 atoms, 4 bands, 110 irreducible k-points): 2 s on 4 vCPUs (Intel Xeon).", "Together these used 98 vCPU-minutes."]}}